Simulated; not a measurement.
{"formula": "Tl4YCl7", "space_group": "C2/m", "property": "refractive index and optical absorption", "method": {"name": "r²SCAN+rVV10 by independent particles, moved to HSE06's gap, without excitons, local fields, phonons or spin–orbit coupling", "program": "dft", "known_error": "In our tests on 54 crystals with direct gaps over 1.2 eV, it missed the refractive index measured below the gap by 3% on average, while Abbe numbers were about a quarter too high, and absorption near the edge was often only half the measured."}, "notes": ["If p, d or f levels of Tl form a band edge, spin–orbit coupling mixes them, which can brighten a weak or forbidden transition, though not one that parity forbids, and can shrink the spread between polarisations.", "The onsets share the error of HSE06's gap. In our tests on ten halides of Tl or Pb, HSE06 without spin–orbit coupling missed the measured gap by 0.3 eV on average, either way.", "In our tests on five halides of Tl or Pb, HSE06's gap with the coupling was 0.4 to 1.0 eV narrower than the measured one.", "Coordinates of k are in the reciprocal axes of the conventional cell.", "The remaining notes are on the crystal's structure and ground state.", "The gap of a halide in r²SCAN+rVV10 is typically 25 to 35% too narrow, by our tests.", "With spin–orbit coupling a gap in r²SCAN+rVV10 is usually too narrow, so it needn't be nearer the real one than the gap without."], "caution": "Some of these results are doubtful; see the notes after them.", "values": {"refractive_index_at_long_wavelengths": 1.99, "electronic_permittivity": 3.95, "refractive_index_at_589_nm": 2.05, "refractive_index_at_589_nm_by_polarisation": {"at 23° from c": 2.01, "along b": 2.05, "at 38° from a": 2.1}, "birefringence_at_long_wavelengths": 0.075, "birefringence_at_589_nm": 0.093, "abbe_number": 21, "onset_of_direct_absorption_at_1_per_μm_eV": 4.27, "onset_above_band_gap_eV": 0.38, "onset_of_direct_absorption_at_10_per_μm_eV": 4.42, "direct_absorption_at_589_nm_per_μm": 0, "efficiency_of_an_ideal_solar_cell_0.5_μm_thick_by_direct_absorption_percent": 0.0}, "structure": {"cell": {"a": 19.876, "b": 5.243, "c": 7.209, "beta": 104.93}, "sites": [["Tl", "4i", 0.3042, 0, 0.7767], ["Tl", "4i", 0.4169, 0, 0.3673], ["Y", "2a", 0, 0, 0], ["Cl", "2b", 0, 0.5, 0], ["Cl", "4i", 0.0752, 0, 0.3545], ["Cl", "4i", 0.1174, 0, 0.8949], ["Cl", "4i", 0.2733, 0, 0.338]], "relaxed_in": "r²SCAN+rVV10", "starting_structure": "a calculated one from the Alexandria database"}, "ground_state": {"method": "r²SCAN+rVV10", "program": "dft", "energy_above_hull_meV_per_atom": 62, "magnetic_order": "none"}, "notes_on_the_results": {"notes": ["Every transition is moved up by 0.52 eV, which makes the least direct gap 4.10 eV, as in HSE06. The band gap in HSE06 is 3.90 eV, and without phonons nothing is absorbed between the two.", "The transition across r²SCAN+rVV10's least direct gap, at the zone-boundary point k = (0, 0, 0.5), is forbidden or nearly so: its Kane energy 2|p|²/m is under 0.01 eV. The first transition at that point whose mean Kane energy is 1 eV or more lies 0.35 eV higher.", "Some polarisation reaches 1 per μm at 4.23 eV, and at 4.43 eV all of them do, a spread of 0.19 eV. The first polarisation lies at 41° from a and the last along b, 90° apart.", "Up to 11 eV, the mean ε₂, smoothed by 0.1 eV, has a peak of 7.2 at 6.1 eV.", "Spin–orbit coupling, which is left out, narrows the least direct gap by 0.19 eV, and may move the onsets by as much.", "The remaining notes are on the crystal's structure and ground state.", "The crystal's strongest bonds, judged by their lengths, formed layers before its relaxation, and now form a three-dimensional network."]}, "run_times": {"this_property": ["HSE06 single point with band energies (12 atoms, 15 k-points, bands at 6 k-points): 17 s on 16 vCPUs (Intel Xeon).", "r²SCAN+rVV10 single point with independent-particle optics (12 atoms, 48 k-points, 125 bands, k·p interpolation between the k-points): 1.7 min on 4 vCPUs (Intel Xeon).", "r²SCAN+rVV10 single point with independent-particle optics (12 atoms, 48 k-points, 1 k-point for the optics, 36 empty bands): 52 s on 4 vCPUs (Intel Xeon).", "Together these used 15 vCPU-minutes."]}}